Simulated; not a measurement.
{"formula": "KNa2InCl6", "space_group": "R3", "property": "relaxed structure and formation energy", "method": {"name": "r²SCAN+rVV10", "program": "dft"}, "notes": ["A learned potential took the relaxation's first steps, and DFT finished it. No distortion of lower symmetry was looked for, except any that an order of spins or orbitals brings, so the crystal may be unstable against one.", "The hull is built from a list of measured and predicted phases of these elements, in the same method. Most of those were relaxed by a learned potential and then loosely by DFT, which in a few left the potential's cell as it was.", "A label such as Na1 counts that element's sites, in the structure's order.", "The formation energy is relative to bcc K, bcc Na, fcc In and Cl₂ molecules.", "Our list of phases has no other structure of this formula, so none was compared.", "The gap of a halide in r²SCAN+rVV10 is typically 25 to 35% too narrow, by our tests."], "values": {"formation_energy_eV_per_atom": -1.899, "energy_above_hull_meV_per_atom": 29, "cohesive_energy_eV_per_atom": 3.27, "band_gap_eV": 4.4, "gap_is_direct": false, "least_direct_gap_eV": 4.49, "density_g_per_cm3": 2.59, "volume_Å3_per_atom": 26.42, "magnetic_order": "none", "dimensions_of_bonding": 3, "is_polar": true, "nearest_neighbours_Å": {"In–Cl": 2.53, "Na–Cl": 2.7, "K–Cl": 2.98}, "neighbours": {"K": "6 Cl (3 at 2.98 and 3 at 3.18 Å) [KCl₆ octahedron, angles 80 to 104°]", "Na1": "6 Cl (3 at 2.70 and 3 at 2.85 Å) [NaCl₆ octahedron, angles 77 to 96°]", "Na2": "6 Cl (3 at 2.78 and 3 at 2.87 Å) [NaCl₆ octahedron, angles 74 to 100°]", "In": "6 Cl (3 at 2.53 and 3 at 2.54 Å) [InCl₆ octahedron, angles 85 to 96°]", "Cl1": "1 In at 2.53 Å, 2 Na at 2.78 and 2.85 Å and 1 K at 3.18 Å", "Cl2": "1 In at 2.54 Å, 2 Na at 2.70 and 2.87 Å and 1 K at 2.98 Å"}, "shortest_distances_of_other_pairs_Å": {"Na–In": 3.66, "K–Na": 3.7}, "lowest_mixture_of_other_formulas": [{"formula": "Na3InCl6", "space_group": "P-31c", "share_of_atoms": 0.5, "formation_energy_eV_per_atom": -1.877, "structure_is_from": "the Materials Project"}, {"formula": "K2NaInCl6", "space_group": "P2_1/c", "share_of_atoms": 0.5, "formation_energy_eV_per_atom": -1.98, "structure_is_from": "Alexandria"}], "energy_above_that_mixture_meV_per_atom": 29}, "structure": {"cell": {"a": 6.955, "c": 18.922}, "sites": [["K", "3a", 0, 0, 0], ["Na", "3a", 0, 0, 0.1956], ["Na", "3a", 0, 0, 0.7109], ["In", "3a", 0, 0, 0.5172], ["Cl", "9b", 0.0315, 0.3554, 0.1118], ["Cl", "9b", 0.0702, 0.7063, 0.2681]], "relaxed_in": "r²SCAN+rVV10", "before_relaxation": {"source": "a calculated one from the Alexandria database", "space_group": "R3", "cell": {"a": 7.124, "c": 19.341}, "sites": [["K", "3a", 0, 0, 0], ["Na", "3a", 0, 0, 0.1991], ["Na", "3a", 0, 0, 0.7128], ["In", "3a", 0, 0, 0.5173], ["Cl", "9b", 0.035, 0.3572, 0.1134], ["Cl", "9b", 0.0709, 0.7008, 0.2678]]}}, "notes_on_the_results": {"notes": ["Through its 6 Cl, Na1 shares edges with 3 In, and corners with 6 Na (Na–Cl–Na 122 to 144°). Through its 6 Cl, Na2 shares a face with 1 In, and corners with 6 Na (Na–Cl–Na 122 to 144°) and 3 In. Through its 6 Cl, In shares a face with 1 Na, edges with 3 Na, and corners with 3 Na. That count leaves out K.", "No moments survive from a start with parallel spins.", "The band gap is indirect, from the zone-boundary point k = (0, 0.5, 1) to Γ. The least direct gap lies at Γ. Here k is in the reciprocal axes of the conventional cell."], "on_the_method": {"known_error": "On compounds with a large volume per atom in our tests, it missed measured formation enthalpies by 0.06 eV per atom and volumes by 1.7% on average. Its competing phases and elements may have used any of our builds. Put on one zero, their energies agreed within 0.13 meV per atom in nine of ten, but about one magnetic run in fifty ended in another state."}}, "run_times": {"relaxation_and_ground_state": ["The learned potential PET-MAD, first guess at the structure, which DFT may not use (10 atoms): 11 s on 4 vCPUs (AMD EPYC).", "r²SCAN+rVV10 single point, 2 runs (10 atoms): 12 s (50 k-points, spin-polarised) and 17 s (162 k-points) on 4 vCPUs (Intel Xeon).", "r²SCAN+rVV10 relaxation (10 atoms, 50 k-points, 5 steps): 7 s on 16 vCPUs (Intel Xeon).", "r²SCAN+rVV10 single point with band energies, 2 runs (10 atoms, 50 k-points): 13 s (bands at 41 k-points) and 13 s (bands at 26 k-points) on 4 vCPUs (Intel Xeon).", "Together these used 6.3 vCPU-minutes."]}}